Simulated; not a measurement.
{"formula": "YHf2P3", "space_group": "Immm", "property": "electric field gradients and quadrupole couplings", "method": {"name": "r²SCAN", "program": "dft", "known_error": "In our tests on 74 crystals, 83 quadrupole couplings of various elements lay typically 10% from the measured ones, and within 25% four times in five, though small ones can be far off."}, "notes": ["The gradients are for atoms at rest. Vzz is the tensor's principal value of largest size. A coupling is the size of eQVzz/h, for the isotope's tabulated quadrupole moment Q (Stone, IAEA, INDC(NDS)-0833, 2021). A site's number counts its element's sites in the structure's order.", "Spin–orbit coupling is left out, which can move the gradients at and beside Hf. In our tests it moved some heavy elements' by next to nothing, and Bi's in Bi₂Se₃ by over half."], "caution": "Some of these results are doubtful; see the notes after them.", "values": {"sites": {"Y": {"Vzz_1e21_V_per_m2": -3.8, "asymmetry": 0.18}, "Hf": {"Vzz_1e21_V_per_m2": 5.56, "asymmetry": 0.38, "Vzz_axis": "along b (towards a neighbouring P)", "isotope": "177Hf", "quadrupole_coupling_size_MHz": 453, "highest_NQR_line_MHz": 95.6}, "P1": {"Vzz_1e21_V_per_m2": -1.52, "asymmetry": 0.12}, "P2": {"Vzz_1e21_V_per_m2": 1.05, "asymmetry": 0.02}}}, "structure": {"cell": {"a": 3.783, "b": 5.367, "c": 11.371}, "sites": [["Y", "2a", 0, 0, 0], ["Hf", "4i", 0, 0, 0.3386], ["P", "2d", 0.5, 0, 0.5], ["P", "4j", 0.5, 0, 0.1769]], "relaxed_in": "r²SCAN", "starting_structure": "a calculated one from the Alexandria database"}, "ground_state": {"method": "r²SCAN", "program": "dft", "energy_above_hull_meV_per_atom": 60, "magnetic_order": "none"}, "notes_on_the_results": {"notes": ["At Y, P1 and P2, a coarser mesh of k-points may change the gradient by up to a quarter, or by 0.04 × 10²¹ V/m² where it is small."]}, "run_times": {"this_property": ["r²SCAN single point with electric field gradients (6 atoms, 3,645 k-points): 9 s on 16 vCPUs (AMD EPYC).", "r²SCAN single point with electric field gradients (6 atoms, 1,536 k-points): 37 s on 4 vCPUs (Intel Xeon).", "Together these used 4.9 vCPU-minutes."]}}